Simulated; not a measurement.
{"formula": "BaO", "space_group": "Fm-3m", "property": "band gap", "method": {"name": "HSE06, without phonons or spin–orbit coupling, but for the values that name the coupling", "program": "dft", "known_error": "In our tests on 150 semiconductors to which it gave 1 to 4 eV, HSE06 missed the measured gap by 0.3 eV on average, and was up to about 1 eV too narrow in ionic ones."}, "values": {"band_gap_eV": 3.32, "gap_type": "direct", "valence_top_at": "X", "conduction_bottom_at": "X", "least_direct_gap_eV": 3.32, "band_gap_with_spin_orbit_eV": 3.28}, "measured": ["Measured: band gap 4.0 eV (rocksalt).", "Measured: band gap 4.2 eV (single crystal).", "Measured: smallest direct gap 3.98 eV (NaCl type, single crystal, 2 K, direct gap at X point)."], "structure": {"cell": {"a": 5.544}, "sites": [["Ba", "4a", 0, 0, 0], ["O", "4b", 0.5, 0.5, 0.5]], "relaxed_in": "r²SCAN", "starting_structure": "a measured one from the Crystallography Open Database"}, "ground_state": {"method": "r²SCAN", "program": "dft", "energy_above_hull_meV_per_atom": 0, "band_gap_eV": 2.38, "magnetic_order": "none"}, "notes_on_the_results": {"notes": ["The gap with spin–orbit coupling is HSE06's, less the 0.04 eV that the coupling takes from the gap in r²SCAN on this structure."]}, "run_times": {"this_property": ["HSE06 single point (2 atoms, 6×6×6 k-mesh): 5 s on 16 vCPUs (AMD EPYC).", "r²SCAN+SOC single point with band energies (2 atoms, 6×6×6 k-mesh, with a search for the band edges): 4 s on 4 vCPUs (Intel Xeon).", "Together these used 96 vCPU-seconds.", "Of these, the runs added for a study of the band edges with spin–orbit coupling used 16 vCPU-seconds."]}}